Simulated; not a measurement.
{"series": "Capture at the (-1/-2) level of interstitial N, in several hosts", "what_changes": "the host", "about": "These values are gathered from the members' own records, and the series may have further members that aren't given here. A pair of members is compared in the methods that have both. The methods disagree on it if two put it in opposite orders, each by more than any stated margin, and it's otherwise too close to tell if one is within that margin. Signs are counted likewise. A percentage is null where the mean size is within the margin. Agreement between methods doesn't show that they're right.", "quantities": [{"quantity": "the level above the valence band, in eV", "methods_and_checks": ["DFT, in supercells of 120 to 224 sites, with the screened hybrid HSE06, r²SCAN with 1/ε∞ of exact exchange (DD-r²SCAN), the middle-range hybrid HISS and plain r²SCAN. Each has its own band edges and its own curves, along the line between the two charges' minima. A small v is a vacancy. HSE06's levels passed their lab check, missing 55 measured ones, mostly in Si, Ge and GaN, by 0.13 eV on average (10% of the gap), while HISS's and r²SCAN's failed it. HSE06's differences within a host missed by 0.14 eV, nearly their own mean size, its only three in oxides were about 0.4 eV too shallow, and no gate oxide or silicon nitride was checked."], "members": [{"member": "N_i in monoclinic ZrO₂", "note": "-2 is never the stable charge. Its own record has further notes.", "HSE06": 4.59, "DD-r²SCAN": 4.8, "HISS": 5.19, "r²SCAN": 3.59}, {"member": "N_i in Hf₀.₅Zr₀.₅O₂ in hafnia's polar orthorhombic form, with Hf and Zr in alternate (001) planes", "note": "-2 is never the stable charge. Its own record has further notes.", "HSE06": 4.23, "DD-r²SCAN": 4.47, "HISS": 4.89, "r²SCAN": 3.27}, {"member": "N_i in monoclinic HfO₂", "note": "-2 is never the stable charge. Its own record has further notes.", "HSE06": 4.49, "DD-r²SCAN": 4.8, "HISS": 5.1, "r²SCAN": 3.49}, {"member": "N_i in β-Si₃N₄", "note": "-2 is never the stable charge. Its own record has further notes.", "HSE06": 4.11, "r²SCAN": 3.33}], "agreement": {"margin": 0.03, "all methods": {"on_each_member's_sign": {"agree": 4, "disagree": 0}, "on_each_pair's_order": {"agree": 4}}, "r²SCAN against HSE06": {"on_each_member's_sign": {"agree": 4, "disagree": 0}, "on_each_pair's_order": {"agree": 5}, "mean_difference": -0.935, "mean_absolute_difference_as_percent_of_the_mean_size": 21.5, "mean_absolute_difference_in_changes_between_members_as_percent_of_their_mean_size": 41.2}, "DD-r²SCAN against HSE06": {"on_each_member's_sign": {"agree": 3, "disagree": 0}, "on_each_pair's_order": {"agree": 2, "disagree": 0}, "mean_difference": 0.253, "mean_absolute_difference_as_percent_of_the_mean_size": 5.7, "mean_absolute_difference_in_changes_between_members_as_percent_of_their_mean_size": 27.8}, "HISS against HSE06": {"on_each_member's_sign": {"agree": 3, "disagree": 0}, "on_each_pair's_order": {"agree": 3, "disagree": 0}, "mean_difference": 0.623, "mean_absolute_difference_as_percent_of_the_mean_size": 14.0, "mean_absolute_difference_in_changes_between_members_as_percent_of_their_mean_size": 16.7}}}, {"quantity": "the mean of the two charges' relaxation energies, in eV", "methods_and_checks": ["DFT, in supercells of 120 to 224 sites, with the screened hybrid HSE06, r²SCAN with 1/ε∞ of exact exchange (DD-r²SCAN), the middle-range hybrid HISS and plain r²SCAN. Each has its own band edges and its own curves, along the line between the two charges' minima. A small v is a vacancy. These missed their lab check: 20 in HSE06, mostly in GaN, were too large by 0.17 eV on average (53% of their mean), as an offset and not a factor, though changes within a host were good to 28%."], "members": [{"member": "N_i in monoclinic ZrO₂", "note": "-2 is never the stable charge. Its own record has further notes. HSE06's, DD-r²SCAN's, HISS's and r²SCAN's rest on an extended curve.", "DD-r²SCAN": 3.3, "HISS": 3.58}, {"member": "N_i in Hf₀.₅Zr₀.₅O₂ in hafnia's polar orthorhombic form, with Hf and Zr in alternate (001) planes", "note": "-2 is never the stable charge. Its own record has further notes. HSE06's, DD-r²SCAN's, HISS's and r²SCAN's rest on an extended curve.", "HSE06": 3.08, "HISS": 3.33, "r²SCAN": 2.77}, {"member": "N_i in monoclinic HfO₂", "note": "-2 is never the stable charge. Its own record has further notes. HSE06's, DD-r²SCAN's, HISS's and r²SCAN's rest on an extended curve.", "HSE06": 3.31, "DD-r²SCAN": 3.27, "HISS": 3.75, "r²SCAN": 2.94}, {"member": "N_i in β-Si₃N₄", "note": "-2 is never the stable charge. Its own record has further notes. HSE06's and r²SCAN's rest on an extended curve.", "HSE06": 2.83, "r²SCAN": 2.51}]}, {"quantity": "the classical barrier to capturing an electron, in eV, where the level is in the gap and the curves give one under 2.5", "methods_and_checks": ["DFT, in supercells of 120 to 224 sites, with the screened hybrid HSE06, r²SCAN with 1/ε∞ of exact exchange (DD-r²SCAN), the middle-range hybrid HISS and plain r²SCAN. Each has its own band edges and its own curves, along the line between the two charges' minima. A small v is a vacancy. These missed their lab check: half of 16 in HSE06 were 0.12 to 2.3 eV where the measured activation energy is under 0.09, so a high one doesn't show that the real capture is slow."], "members": [{"member": "N_i in monoclinic ZrO₂", "note": "-2 is never the stable charge. Its own record has further notes. HSE06's, DD-r²SCAN's, HISS's and r²SCAN's rest on an extended curve."}, {"member": "N_i in Hf₀.₅Zr₀.₅O₂ in hafnia's polar orthorhombic form, with Hf and Zr in alternate (001) planes", "note": "-2 is never the stable charge. Its own record has further notes. HSE06's is 0.2 to 0.3, by where the extension begins. DD-r²SCAN's rests on an extended curve."}, {"member": "N_i in monoclinic HfO₂", "note": "-2 is never the stable charge. Its own record has further notes. HSE06's, DD-r²SCAN's, HISS's and r²SCAN's rest on an extended curve."}, {"member": "N_i in β-Si₃N₄", "note": "-2 is never the stable charge. Its own record has further notes."}]}, {"quantity": "the classical barrier to capturing a hole, in eV, where the level is in the gap and the curves give one under 2.5", "methods_and_checks": ["DFT, in supercells of 120 to 224 sites, with the screened hybrid HSE06, r²SCAN with 1/ε∞ of exact exchange (DD-r²SCAN), the middle-range hybrid HISS and plain r²SCAN. Each has its own band edges and its own curves, along the line between the two charges' minima. A small v is a vacancy. These missed their lab check: half of 16 in HSE06 were 0.12 to 2.3 eV where the measured activation energy is under 0.09, so a high one doesn't show that the real capture is slow."], "members": [{"member": "N_i in monoclinic ZrO₂", "note": "-2 is never the stable charge. Its own record has further notes."}, {"member": "N_i in Hf₀.₅Zr₀.₅O₂ in hafnia's polar orthorhombic form, with Hf and Zr in alternate (001) planes", "note": "-2 is never the stable charge. Its own record has further notes.", "r²SCAN": 0.09}, {"member": "N_i in monoclinic HfO₂", "note": "-2 is never the stable charge. Its own record has further notes."}, {"member": "N_i in β-Si₃N₄", "note": "-2 is never the stable charge. Its own record has further notes."}]}]}